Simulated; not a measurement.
{"formula": "SrCO3", "space_group": "Pnma", "property": "point defect", "of": {"defect": "S on O's site", "site": ["O", "4c", 0.0963, 0.25, 0.5894]}, "method": {"name": "HSE06 supercell at one k-point, with the atoms held where r²SCAN left them after a search in PBEsol, and corrected for its size", "program": "VASP 6.6.1, with our DFT code for the band gap and the permittivities, and pydefect 0.10.1 for the correction", "known_error": "This sort of defect wasn't checked systematically, but donors' levels deeper than 0.1 eV were 0.3 eV from measured ones on average, and anion vacancies' 0.5 eV; it binds localised holes less deeply than our study in r²SCAN, by up to 2 eV in the widest gaps."}, "notes": ["An electron that might trap itself beside it wasn't sought. Only the nearest neighbours are listed, so longer bonds may be left out.", "The remaining notes are on the crystal's structure and ground state.", "The gap in r²SCAN is typically 20 to 30% too narrow, by our tests."], "caution": "Some of these results are doubtful; see the notes after them.", "structure": {"cell": {"a": 5.987, "b": 5.114, "c": 8.434}, "sites": [["Sr", "4c", 0.2434, 0.25, 0.0837], ["C", "4c", 0.087, 0.25, 0.7416], ["O", "4c", 0.0963, 0.25, 0.5894], ["O", "8d", 0.0876, 0.0321, 0.8183]], "relaxed_in": "r²SCAN", "starting_structure": "a measured one from the Crystallography Open Database"}, "values": {"host_band_gap_eV": 6.44, "stable_charges": null, "transition_levels": [{"charges": "+1/0", "above_valence_band_eV": 0.73, "below_conduction_band_eV": 5.72}, {"charges": "0/-2", "above_valence_band_eV": null, "below_conduction_band_eV": null}]}, "ground_state": {"method": "r²SCAN", "program": "our DFT code", "energy_above_hull_meV_per_atom": 0, "magnetic_order": "none"}, "notes_on_the_results": {"notes": ["Charges from +2 to −2 were calculated, in a supercell of 80 atoms whose images lie 10.3 Å apart. There, at one mean-value k-point, away from Γ, VASP relaxed 16 defect structures with PBEsol, and then, with r²SCAN, the best at each charge that the defect held. A relaxation stops, often at its first step in the second functional, once it is predicted to gain under 4 meV more in the first or 8 meV in the second, and that gain is counted. One that runs out of steps may have up to 50 meV left. The size correction (after Kumagai and Oba) uses a static permittivity of 6.3 to 7.9 by axis. Of two sites it is on the one that is lowest at a charge of 0, by 0.24 eV in PBEsol. Its other charges were started only there, and on another site its levels may differ.", "VASP then ran HSE06 on five of the defect's structures and on the perfect cell, with the atoms held. Those are the states that were stable in r²SCAN or might become so, and the hybrid hasn't tested any other charge. The valence-band top is the perfect cell's highest level, moved by r²SCAN's step from its k-point to the true top, and the gap of 6.4 eV is HSE06's by our DFT code.", "The study in r²SCAN has these doubts. At a charge of −2, but for the move of the conduction-band bottom to HSE06's, electrons are bound hardly more deeply than in the perfect crystal, if at all, and may lie on the host. So that charge isn't counted. By this method a hole also traps itself in the perfect crystal, by 0.79 eV, so no more than the rest of its depth binds it to the defect. Whether a charge more negative than 0 is stable isn't known, since that turns on an energy that this method can't give. The hybrid ran only on its structures, so a level beside a charge of −2 isn't settled here either.", "As the Fermi level rises through the gap, the defect's charge seems to go from +1 to 0, then −2. (+1/0) lies 0.73 eV above the valence-band top and 5.72 eV below the conduction-band bottom. (0/−2) isn't settled, and came out 5.38 eV above the valence-band top and 1.06 eV below the conduction-band bottom. It takes more than one electron at once (negative U), and there the charge −1 lies 0.39 eV higher.", "Counting from the valence-band top, the study from r²SCAN's energies, in the same gap, has (+1/0) at 1.34 eV; (0/−2) at 5.33 eV. That study's energy at a charge of +1 isn't plain r²SCAN's, whose self-interaction tends to spread a carrier. The trapped hole's energy is taken from its orbital, as calculated in the same structure without that carrier. Not all of that study's levels are settled.", "At a charge of 0, it has 1 C at 1.72 Å, where O had 1 C at 1.29 Å, and lies 0.4 Å off the site. At a charge of +1, with one unpaired electron and 60% of the atoms' spin on one S, it has 1 C at 1.73 Å, where O had 1 C at 1.29 Å, and lies 0.5 Å off the site. At a charge of −2, it has 1 C at 1.91 Å and 3 Sr at 2.73 to 2.76 Å, where O had 1 C at 1.29 Å and 3 Sr at 2.57 to 2.73 Å, and lies 0.4 Å off the site.", "With self-interaction taken out, the study in r²SCAN traps a hole 1.34 eV from the valence-band top, at a charge of +1. Methods can differ by half an eV or more on such a carrier, even on one structure.", "HSE06 often makes so wide a gap too narrow, by a few tenths of an eV or, in the widest, by over 2 eV, so levels may lie further from one edge or both than is given, and one just inside the true gap may be missed."]}, "run_times": {"this_property": ["Our DFT code, r²SCAN single point (20 atoms, 36 k-points): 4 s on 4 vCPUs (AMD EPYC).", "Our DFT code, HSE06 single point with band energies (20 atoms, 24 k-points, bands at 1 k-point): 35 s on 16 vCPUs (Intel Xeon).", "Our DFT code, r²SCAN single point with band energies (20 atoms, 90 k-points, bands at 4 k-points): 10 s on 4 vCPUs (AMD EPYC).", "Our DFT code, r²SCAN DFPT Γ-point phonons, permittivity and Born charges with their ground state (20 atoms, 36 k-points, further k-points of its own for the field's response): 32 s on 16 vCPUs (AMD EPYC).", "pydefect, finite-size charge corrections, 24 runs: 2 to 6 s each on 4 vCPUs, summing to 67 s.", "Its runs, timed or not, include those on the perfect crystal, and the semilocal search for the defect's structures."]}}